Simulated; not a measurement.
{"formula": "Sr2Bi2Ti2OF2", "space_group": "I4/mmm", "property": "magnetic ordering temperature, exchange couplings and magnons", "method": {"name": "r²SCAN linear response, with a classical Monte Carlo", "program": "The DFT code and UppASD 6.0.2"}, "notes": ["These values belong to the calculated collinear order, which may well not be the real one, and another order would have others.", "The spins are turned slightly, with all the electrons free to relax, and the energy is mapped on E = −Σ J e·e over pairs of unit vectors, so a positive J favours parallel spins.", "The model leaves out anisotropy, which can hold a collinear order against a small gain.", "The Curie–Weiss temperature is much rougher than an ordering temperature, and can have the wrong sign where couplings compete.", "A coupling's neighbours are the number of such pairs that an atom of its first site has, on average.", "The values leave out spin–orbit coupling.", "The remaining notes are on the crystal's structure and ground state.", "Without a U, r²SCAN can turn an insulating oxide or halide with moments into a metal.", "r²SCAN can give a metal moments that are too large, or that the real one lacks, and can choose the wrong order."], "caution": "Some of these results are doubtful; see the notes after them.", "structure": {"cell": {"a": 4.135, "c": 21.482}, "sites": [["Sr", "4e", 0, 0, 0.1856], ["Bi", "4e", 0, 0, 0.4022], ["Ti", "4c", 0, 0.5, 0], ["O", "2a", 0, 0, 0], ["F", "4d", 0, 0.5, 0.25]], "relaxed_in": "r²SCAN", "starting_structure": "a calculated one from the Materials Project"}, "values": {"neel_temperature_K": null, "mean_field_temperature_K": null, "curie_weiss_temperature_K": 98, "model_keeps_the_order": false, "magnon_bandwidth_meV": null, "mean_spins_with_what_they_induce_μB": {"Ti": 0.69}, "chief_couplings": [{"pair": "Ti–Ti", "distance_Å": 2.92, "neighbours": 2, "spins": "parallel", "J_meV": 20.0}, {"pair": "Ti–Ti", "distance_Å": 2.92, "neighbours": 2, "spins": "opposed", "J_meV": -0.2}, {"pair": "Ti–Ti", "distance_Å": 4.14, "neighbours": 1, "spins": "parallel", "J_meV": 11.0}, {"pair": "Ti–Ti", "distance_Å": 4.14, "neighbours": 1, "spins": "opposed", "J_meV": -5.1}, {"pair": "Ti–Ti", "distance_Å": 4.14, "neighbours": 2, "spins": "half opposed", "J_meV": 2.2}, {"pair": "Ti–Ti", "distance_Å": 5.85, "neighbours": 2, "spins": "opposed", "J_meV": -10.2}, {"pair": "Ti–Ti", "distance_Å": 5.85, "neighbours": 2, "spins": "opposed", "J_meV": -5.3}, {"pair": "Ti–Ti", "distance_Å": 6.54, "neighbours": 2, "spins": "opposed", "J_meV": 1.3}, {"pair": "Ti–Ti", "distance_Å": 6.54, "neighbours": 2, "spins": "opposed", "J_meV": 0.9}, {"pair": "Ti–Ti", "distance_Å": 6.54, "neighbours": 4, "spins": "parallel", "J_meV": -0.3}, {"pair": "Ti–Ti", "distance_Å": 8.27, "neighbours": 4, "spins": "parallel", "J_meV": {"from": -0.1, "to": 1.7}}, {"pair": "Ti–Ti", "distance_Å": 8.77, "neighbours": 2, "spins": "parallel", "J_meV": 0.8}, {"pair": "Ti–Ti", "distance_Å": 8.77, "neighbours": 2, "spins": "opposed", "J_meV": -0.5}, {"pair": "Ti–Ti", "distance_Å": 12.57, "neighbours": 16, "spins": "half opposed", "J_meV": {"from": -0.03, "to": 0.03}}]}, "ground_state": {"method": "r²SCAN", "program": "dft", "energy_above_hull_meV_per_atom": 0, "magnetic_order": "antiferromagnetic"}, "notes_on_the_results": {"notes": ["With all its spins parallel, the crystal lies 34 meV per spin above this order in r²SCAN, which is far more than in the model. So its spins don't follow the model, and none of these values can be relied on.", "An oxide or a halide without a gap is often a false metal, whose couplings can be far from the real crystal's.", "In this calculation it is a metal.", "All of one atom's couplings add up to: Ti +87.4 meV. In such a sum each counts as positive where it favours this order. The model fades them out between 12 and 24 Å, and each sum is of the faded ones, though the chief couplings are given whole. Pairs that the crystal's symmetry relates have different couplings in this order, which no Heisenberg model on a rigid lattice would give. One cause may be that the order strains the cell, so that the pairs' lengths differ from those listed by up to 0.10 Å. The couplings are therefore averaged for all but the magnons, and then add up to: Ti +37.1 meV. In the model, parallel spins lie 4.0 meV per spin above this order, with the structure held.", "Cooled in UppASD, the model ends in a spiral or canted state, 8.2 meV per spin below this order. That gain is 30.6% of the cooled state's energy. In that state the Ti–Ti pairs at 2.92 Å that are opposed in this order have a mean cosine of 0.00, and the Ti–Ti pairs at 2.92 Å that are parallel in this order have a mean cosine of 0.00.", "In a classical Monte Carlo (UppASD) the cooled state orders at 109 K, against 207 K in mean field. Since that state isn't the collinear order that was calculated, neither of its temperatures is given as a value. Couplings from small turns may not hold so far from the calculated order, so they suggest only that turning some spins would lower it. In one direction its order has next to no stiffness, since its layers or chains are hardly coupled or since couplings cancel, and a lone layer or chain of such spins never quite orders. So the Monte Carlo's figure is only an estimate: the temperature at which the order spreads across the finite sample that was simulated, or across one of its layers. Whether and where the real crystal orders would depend on its anisotropy and on quantum fluctuations, which are left out.", "The response is on a k-mesh of 270 points, with a smearing of 0.1 eV.", "A metal's distant couplings converge slowly. In our test on 142 metals of up to 16 atoms, by the force theorem, a k-mesh 1.5 times as fine, with the couplings faded out by 36 Å, changed the mean-field temperature by a median 1%. It changed those stiffnesses and magnon speeds that we would give as values by a median 3%, and one in ten by over 14%, and it reversed the order's stability against small turns in 9 of the metals.", "The remaining notes are on the crystal's structure and ground state.", "In its magnetic order, a distortion strains the crystal by up to 0.8% and shifts atoms by up to 0.06 Å, which is averaged out in the structure that is given."]}, "run_times": {"this_property": ["r²SCAN single point (18 atoms, 60 k-points, spin-polarised, light settings): 27 s on 16 vCPUs (AMD EPYC).", "r²SCAN single point with exchange couplings (18 atoms, 270 k-points, spin-polarised): 18 min on 60 vCPUs (Intel Xeon).", "UppASD, classical Heisenberg Monte Carlo temperature scan with the model's ground state and spin waves (4 spins and 1,312 couplings per cell, supercells of some thousands of spins): 7.1 min on 2 vCPUs (AMD EPYC).", "Together these used 19 vCPU-hours."]}}